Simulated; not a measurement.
{"title": "On amorphous ZrF₄, one Zr atom takes 1 hfac in exchange for the surface's halide", "sort": "ligand exchange", "process": "A model of a step in thermal atomic layer etching. Materials and reagents are varied systematically, so this pair needn't be a known or workable etch.", "surface": "amorphous ZrF₄. The reacting atom is one of the top Zr atoms, chosen for its low coordination. It starts with 6 F as neighbours, of which 1 F is terminal.", "notation": "Each energy is that of its equation's right side less the left, so it's negative where energy is released. What isn't in square brackets is a gas. hfac is hexafluoroacetylacetonate.", "series": [{"series": "On fluorides and fluorinated surfaces, a metal atom takes 1 hfac in exchange for the surface's halide", "what_changes": "the surface", "here": "amorphous ZrF₄"}, {"series": "On surfaces of ZrF₄, a metal atom takes 1 hfac in exchange for the surface's halide", "what_changes": "the face or the site", "here": "amorphous ZrF₄"}, {"series": "On amorphous ZrF₄, one Zr atom takes 1 of an anionic ligand in exchange for the surface's halide", "what_changes": "the ligand", "here": "hfac"}, {"series": "On amorphous ZrF₄, one Zr atom takes one hfac after another", "what_changes": "their number", "here": 1}], "method": {"slab": "The slab is the lowest of 16 melts that were quenched within about 25 ps by the learned potential PET-MAD with D3(BJ). Both its sides were relaxed in r²SCAN+rVV10 before its lowest atoms were held. For this record DFT relaxed all but the 29 held atoms of the slab's 105 (Zr₂₁F₈₄), in a periodic cell of 11.80 by 11.80 Å at 90° (1.39 nm²) that is 32.5 Å high.", "dft": "Plane-wave PAW DFT in our DFT code, with a cutoff of 570 eV (around which the plane waves fade out), the Γ point alone, Gaussian smearing of 0.02 eV and a dipole correction. Each gas is one molecule in a box, at the same cutoff. Structures were converged on r²SCAN+rVV10's own forces, to 0.03 eV/Å unless a doubt says otherwise, by our optimiser, in which a learned potential only chooses the next point. Each energy is then a single point with a search for lower electronic states, magnetic ones included. The values in HSE06-D3(BJ), rev-vdW-DF2, RPBE and ωB97M-V are such single points on r²SCAN+rVV10's structures, and not those methods' own minima or saddles. RPBE has no dispersion term, so can put a state that dispersion binds, as it does a large adsorbed molecule, far too high.", "search": "Each changed surface was searched with the potential PET-MAD-S 1.6, learned from r²SCAN without spin, with D3(BJ) added, in 144 to 480 relaxations from random starts, short hot dynamics, ligands placed anew and hops of anions. Only forms in which every ligand is whole and bonded to the reacting atom, and no other metal atom has moved by over 1.6 Å, were counted. Those counts include a deeper search, from new starts and with more moves of anions, for the surface without its Zr atom and 4 F. More starts were then made from these states' forms and their relatives' (with other ligands, or more or fewer, on this slab or a like one), and most were first relaxed and ranked with a second learned potential. Such a start led DFT to the given form of [the surface with 1 hfac on its Zr atom and 1 F fewer]. This record's counts and times leave out that ranking, and the starts that weren't kept. Molecules' shapes and spins were searched with the learned potential OrbMol-v2. DFT relaxed the lowest one or few of each, and its own lowest is given. A lower form may exist."}, "known_errors": ["This sort missed our check against the temperatures at which chlorosilanes and TiCl₄ begin to etch fluoride powders, which tests only an order. Over 17 cases, the energy of an atom's whole removal from one flat face in r²SCAN+rVV10 put 28 of 38 like pairs (74%) in the measured order, where the mark was 75% and chance gives 50%. Those cases rest on seven slabs, and no other ligand or sort of surface was tested.", "Those repeats were made without any deeper search. On halides, slabs with 1.5 to 2.1 times the atoms changed 12 cases' energies by 0.076 eV on average (2.1% of their mean size), and by at most 0.22. VASP, on the same structures and where it found the same total moments, changed 26 cases' energies by 0.035 eV on average (1.3% of their mean size), and by at most 0.18. A finer k-mesh changed 24 cases' energies by 0.007 eV on average (0.2% of their mean size), and by at most 0.08.", "With two or more ligands on the atom, one search alone can miss a far lower form. ", "Molecules and crystals passed our check of the changes between like cases, against measured or tabulated enthalpies, which include the vibrations that these energies lack. r²SCAN+rVV10's mean errors, with their shares of the enthalpies' mean size, were 0.17 eV (5%) for 19 sublimations of halides, 0.10 eV (9%) for 13 gaseous dimers and adducts, 0.31 eV (33%) for 9 gas reactions that each exchange two to four F for Cl (half of it from InF₃ alone) and 0.33 eV (35%) for 4 reactions that form gaseous acetylacetonates. In the first two groups its values mostly lie above the enthalpies. On r²SCAN+rVV10's structures the four shares were 4, 8, 50 and 52% in HSE06-D3(BJ); 11, 10, 39 and 46% in rev-vdW-DF2; 43, 42, 41 and 53% in RPBE; 4, 5, 35 and 24% in ωB97M-V.", "Energies are electronic ones, extrapolated to no smearing, with no zero-point, thermal or entropy terms and no spin–orbit coupling. They hold for this slab and coverage, and the slab's size wasn't varied for this case.", "These are differences between minima. No barrier was calculated, nor any decomposition of the ligands, and each gas is the one written molecule, though some would condense or form larger ones."], "doubts": ["An amorphous surface has many unlike sites, and this is one site of one small model."], "values": [{"quantity": "energy to take up the last ligand from its acid", "definition": "[the starting surface] + Hhfac → [the surface with 1 hfac on its Zr atom and 1 F fewer] + HF", "eV": {"r²SCAN+rVV10": -0.37, "HSE06-D3(BJ)": -0.34, "rev-vdW-DF2": -0.18, "RPBE": 0.44, "ωB97M-V": -0.41}, "agreement": "The 4 methods with dispersion agree on the sign, and span 0.23 eV, or 62% of r²SCAN+rVV10's value. RPBE, without dispersion, has the opposite sign to r²SCAN+rVV10."}, {"quantity": "energy for the atom to leave with its ligands", "definition": "[the surface with 1 hfac on its Zr atom and 1 F fewer] → [the surface without its Zr atom and 4 F] + ZrF₃(hfac)", "eV": {"r²SCAN+rVV10": 3.25, "HSE06-D3(BJ)": 3.0, "rev-vdW-DF2": 2.59, "ωB97M-V": 3.26}}, {"quantity": "energy for the atom to leave as its plain halide", "definition": "[the starting surface] → [the surface without its Zr atom and 4 F] + ZrF₄", "eV": {"r²SCAN+rVV10": 2.97, "HSE06-D3(BJ)": 2.73, "rev-vdW-DF2": 2.39, "ωB97M-V": 2.97}}, {"quantity": "energy of the whole removal from this site", "definition": "[the starting surface] + Hhfac → [the surface without its Zr atom and 4 F] + ZrF₃(hfac) + HF", "eV": {"r²SCAN+rVV10": 2.89, "HSE06-D3(BJ)": 2.66, "rev-vdW-DF2": 2.41, "ωB97M-V": 2.85}}], "states": {"about": "All of these are r²SCAN+rVV10's, unless a key names another method. An atom's number is its place in the cell, and a bonded neighbour is any atom within about 1.3 times the sum of the covalent radii. A slab's gap and edges are those of the whole thin slab at its k-points, surface states and underside included, so they aren't the material's own. Where a molecule has no bound empty level, its LUMO is a state of its box. The dipole is the whole cell's, and is positive where its positive end is on top. Numbers differ from state to state. Positions are those of the reacting atom, its ligands and their bonded neighbours, or of the atoms around a vacancy, with the vacuum along +z.", "each": [{"state": "the starting surface", "formula": "Zr₂₁F₈₄", "bonded_neighbours_Å": {"Zr91": "F26 1.87, F61 2.02, F31 2.03, F56 2.04, F35 2.05, F71 2.12"}, "bonds_that_tie_it_to_the_surface_Å": {"Zr91": [2.02, 2.03, 2.04, 2.05, 2.12]}, "bader_charges_e": {"Zr91": 2.89}, "gap_eV": {"r²SCAN+rVV10": 5.57, "HSE06-D3(BJ)": 7.06}, "band_edges_from_the_vacuum_eV": {"r²SCAN+rVV10": {"highest_filled": -10.66, "lowest_empty": -5.09}, "HSE06-D3(BJ)": {"highest_filled": -11.84, "lowest_empty": -4.78}}, "dipole_e_Å": -0.31, "positions_Å": "F26 0.28 5.49 17.56; F31 -1.58 5.10 15.17; F35 2.39 5.20 15.39; F56 0.40 7.38 15.39; F61 0.55 3.36 15.47; F71 0.56 5.50 13.59; Zr91 0.37 5.36 15.69"}, {"state": "the surface with 1 hfac on its Zr atom and 1 F fewer", "formula": "Zr₂₁C₅HO₂F₈₉", "other_starts_relaxed_by_dft_lie_higher_by_eV": [0.07, 0.09, 0.1, 0.12], "bonded_neighbours_Å": {"Zr90": "F60 2.03, F55 2.05, F30 2.06, F70 2.09, F34 2.11, O105 2.11, O117 2.13"}, "bonds_that_tie_it_to_the_surface_Å": {"Zr90": [2.03, 2.05, 2.06, 2.09, 2.11]}, "ligands'_bonds_to_metal_atoms_Å": ["hfac: O105–Zr90 2.11, O117–Zr90 2.13"], "rise_from_its_starting_place_Å": 0.0, "bader_charges_e": {"Zr90": 2.88, "O105": -1.21, "O117": -1.2, "sum over the ligands": -0.62}, "gap_eV": {"r²SCAN+rVV10": 3.57, "HSE06-D3(BJ)": 4.42}, "band_edges_from_the_vacuum_eV": {"r²SCAN+rVV10": {"highest_filled": -8.29, "lowest_empty": -4.72}, "HSE06-D3(BJ)": {"highest_filled": -8.81, "lowest_empty": -4.4}}, "dipole_e_Å": 0.37}, {"state": "Hhfac", "formula": "C₅H₂O₂F₆", "bonded_neighbours_Å": {"H1": "O14 1.01"}, "bader_charges_e": {"H1": 0.65, "O14": -1.16}}, {"state": "HF", "formula": "HF", "bonded_neighbours_Å": {"H1": "F2 0.92"}, "bader_charges_e": {"H1": 0.72, "F2": -0.72}}, {"state": "the surface without its Zr atom and 4 F", "formula": "Zr₂₀F₈₀", "other_starts_relaxed_by_dft_lie_higher_by_eV": [0.04, 0.15, 0.18, 0.2], "bonded_neighbours_Å": {"F26": "Zr81 1.88", "F67": "Zr86 2.07, Zr82 2.27", "Zr81": "F26 1.88, F5 2.03, F22 2.06, F23 2.13, F55 2.13, F24 2.14, F15 2.39", "Zr82": "8 F at 1.87 to 2.27", "Zr86": "8 F at 2.04 to 2.71", "F34": "Zr90 1.88", "Zr100": "F20 1.88, F30 1.91, F47 2.07, F39 2.08, F45 2.10, F68 2.21", "Zr91": "F40 1.86, F33 2.06, F15 2.08, F19 2.12, F18 2.14, F1 2.26, F58 2.27"}, "gap_eV": {"r²SCAN+rVV10": 5.75, "HSE06-D3(BJ)": 7.24}, "dipole_e_Å": -0.05, "positions_Å": "F26 10.08 4.78 15.34; F34 16.35 15.96 15.55; F67 12.20 6.80 13.77; Zr81 9.21 3.91 13.92; Zr82 11.97 9.03 14.14; Zr86 11.76 6.28 11.81; Zr91 7.92 8.02 14.15; Zr100 13.15 12.91 14.83"}, {"state": "ZrF₃(hfac)", "formula": "ZrC₅HO₂F₉", "other_starts_relaxed_by_dft_lie_higher_by_eV": [0.06], "bonded_neighbours_Å": {"Zr1": "F3 1.90, F2 1.90, F4 1.90, O17 2.14, O5 2.20"}, "bader_charges_e": {"Zr1": 2.76, "F2": -0.68, "F3": -0.68, "F4": -0.69, "O5": -1.22, "O17": -1.23}, "homo_lumo_gap_eV": {"r²SCAN+rVV10": 3.57, "HSE06-D3(BJ)": 4.41}, "positions_Å": "Zr1 11.34 10.57 9.67; F2 11.42 11.13 11.48; F3 12.55 9.18 9.24; F4 12.16 12.06 8.80; O5 9.87 9.05 10.25; C6 8.70 8.76 9.91; C7 8.10 7.56 10.66; F8 8.87 6.48 10.49; F9 6.86 7.27 10.24; F10 8.03 7.83 11.97; C11 7.94 9.42 8.94; C12 8.49 10.50 8.27; C13 7.67 11.23 7.20; F14 6.45 10.70 7.04; F15 7.52 12.52 7.55; F16 8.31 11.18 6.03; O17 9.65 10.99 8.44; H18 6.94 9.09 8.71"}, {"state": "ZrF₄", "formula": "ZrF₄", "bonded_neighbours_Å": {"Zr1": "F5 1.90, F3 1.90, F2 1.90, F4 1.90"}, "bader_charges_e": {"Zr1": 2.75, "F5": -0.69}}]}, "run_times": ["r²SCAN+rVV10 relaxation in our DFT code, with the learned potential PET-MAD choosing the steps, 16 runs (100 to 118 atoms): 66 to 658 s each on 16 vCPUs (AMD EPYC, AMD EPYC 9755, Intel Xeon).", "r²SCAN+rVV10 single point in our DFT code, with a search for lower electronic states, 16 runs (100 to 118 atoms): 83 to 688 s each on 16 vCPUs (AMD EPYC, AMD EPYC 9755, Intel Xeon).", "search for low forms with the learned potential PET-MAD and D3(BJ), 6 runs (100 to 118 atoms): 1,504 to 4,433 s each on 16 vCPUs (AMD EPYC, Intel Xeon).", "rev-vdW-DF2 single point in our DFT code, with a search for lower electronic states, 4 runs (100 to 118 atoms): 84 to 153 s each on 16 vCPUs (AMD EPYC, AMD EPYC 9755, Intel Xeon).", "RPBE single point in our DFT code, with a search for lower electronic states, 4 runs (100 to 118 atoms): 38 to 99 s each on 16 vCPUs (AMD EPYC, AMD EPYC 9755, Intel Xeon).", "HSE06-D3(BJ) single point in our DFT code, with a search for lower electronic states, 4 runs (100 to 118 atoms): 17 to 22 s each on one H100.", "ωB97M-V single point in our DFT code, with a search for lower electronic states, 4 runs (100 to 118 atoms): 43 to 83 s each on one H100.", "search for a molecule's low forms with the learned potential OrbMol-v2, 4 runs (2 to 18 atoms): 13 to 82 s each on 8 vCPUs (AMD EPYC, Intel Xeon).", "r²SCAN+rVV10 relaxation of a molecule in our DFT code, with the learned potential OrbMol-v2 choosing the steps, 5 runs (2 to 18 atoms): 12 to 40 s each on 16 vCPUs (AMD EPYC).", "r²SCAN+rVV10 single point of a molecule in our DFT code, with a search for lower electronic states, 3 runs (15 to 18 atoms): 29 to 68 s each on 16 vCPUs (AMD EPYC).", "rev-vdW-DF2 single point of a molecule in our DFT code, with a search for lower electronic states, 2 runs (15 to 18 atoms): 20 to 31 s each on 16 vCPUs (AMD EPYC).", "RPBE single point of a molecule in our DFT code, with a search for lower electronic states, 2 runs (15 to 18 atoms): 13 to 21 s each on 16 vCPUs (AMD EPYC).", "HSE06-D3(BJ) single point of a molecule in our DFT code, with a search for lower electronic states, 2 runs (5 to 15 atoms): 12 to 19 s each on one H200.", "ωB97M-V single point of a molecule in our DFT code, with a search for lower electronic states, 2 runs (5 to 15 atoms): 14 to 22 s each on one H200.", "r²SCAN+rVV10 single point of a molecule in our DFT code, with a search for lower electronic states, 2 runs (2 to 5 atoms): 32 to 44 s each on 8 vCPUs (AMD EPYC).", "rev-vdW-DF2 single point of a molecule in our DFT code, with a search for lower electronic states, 2 runs (2 to 5 atoms): 18 to 20 s each on 8 vCPUs (AMD EPYC).", "RPBE single point of a molecule in our DFT code, with a search for lower electronic states, 2 runs (2 to 5 atoms): 9 to 12 s each on 8 vCPUs (AMD EPYC).", "HSE06-D3(BJ) single point of a molecule in our DFT code, with a search for lower electronic states (2 atoms): 19 s on 8 vCPUs (AMD EPYC).", "ωB97M-V single point of a molecule in our DFT code, with a search for lower electronic states (2 atoms): 66 s on 8 vCPUs (AMD EPYC).", "HSE06-D3(BJ) single point of a molecule in our DFT code, with a search for lower electronic states (18 atoms): 14 s on one H100.", "ωB97M-V single point of a molecule in our DFT code, with a search for lower electronic states (18 atoms): 25 s on one H100."]}